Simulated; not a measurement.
{"reaction": "ScH3 + H2O → ScH2(OH) + H2", "what": "Exchange of H in scandium trihydride with H2O, in the gas", "ligands": {"OH": "hydroxo"}, "about": "Each species is calculated as one uncharged molecule in vacuum, in its lowest form found, whatever its form in a real solid, liquid or vapour. Molecules are chosen to fill series, and some have never been made.", "series": ["Exchange of H in MH3 with H2O, in the gas", "Exchange of X in ScX3 with H2O, in the gas"], "method": {"program": "The DFT code, in Gaussian basis sets, with all electrons and scalar relativity (X2C).", "structures": "Shapes, conformers and spins were searched with the learned potential OrbMol-v2. The lowest few of each spin were then relaxed in PBE0-D3(BJ), which also gave the harmonic vibrations. That used x2c-TZVPPall on C and H, and the energies' basis on other atoms.", "energies": "Single points on those structures, each with a search for lower electronic states, in x2c-TZVPPall (quadruple zeta from K on) with added diffuse functions, and with no counterpoise correction. Open shells are unrestricted, and so is a singlet where that lowers it. Each species has the spin that is lowest in ωB97M-V, which is the main method. ωB97M(2) is a double hybrid.", "CCSD(T)": "On restricted Hartree–Fock orbitals, in x2c-TZVPPall, plus MP2's change on going to x2c-QZVPPall with added diffuse functions. Hf to Hg instead have cc-pwCVTZ-PP and cc-pwCVQZ-PP, with core potentials. The valence is correlated, with any shells just under it, and the rest is frozen. It isn't extrapolated to a complete basis.", "thermal_terms": "An ideal gas at 1 bar, of rigid rotors with PBE0-D3(BJ)'s unscaled harmonic vibrations. The entropy of modes under about 100 cm⁻¹ is damped by Grimme's formula. Only one conformer counts, so entropies and free energies of floppy molecules are rough. All the methods share these terms, and the spin–orbit shift.", "charges_and_bond_orders": "Intrinsic charges and spin populations come from the DFT code's own form of intrinsic atomic orbitals, and bond orders are Wiberg–Mayer indices in similar orbitals.", "spin_orbit_coupling": "Only degenerate radicals' first-order lowering is counted, from their PBE0 orbitals, or for a free atom from the DFT code's built-in PBE atom."}, "check_against_measurements": "This reaction counts as unchecked, as the check had too few cases like it. On 30 measured exchange enthalpies (nearly all the mean, per ligand, of replacing all of a centre's halides, methyls or hydrides with HF or water), ωB97M-V is off by a mean of 5 kJ/mol (11%), and passes the marks that were set beforehand.", "check_of_the_search": "Of 139 random reactions that were searched again, with 2.5 times the effort and other random starts, 0 of 263 species and 2 of 32 saddles came out over 4 kJ/mol lower. The largest fall in a barrier was 41 kJ/mol (13%). The reaction enthalpies moved by a mean of 0.1 kJ/mol (0.04%). That leaves out 1 whose repeat hadn't ended.", "products_less_reactants": {"enthalpy_at_298_K_kJ_per_mol": {"ωB97M-V": -188.7, "PBE0-D3(BJ)": -185.7, "r²SCAN-D4": -198.4, "ωB97M(2)": -197.9, "CCSD(T)": -198.7}, "agreement": "The 5 values agree on its sign. They span 13 kJ/mol, or 7% of ωB97M-V's.", "its_parts_kJ_per_mol": {"ωB97M-V electronic energy": -180.7, "spin–orbit shift": 0.0, "PBE0-D3(BJ) zero-point energy": -10.4, "heating to 298 K": 2.4}, "PBE0-D3(BJ)_entropy_at_298_K_J_per_mol_K": -7, "ωB97M-V_Gibbs_energy_at_1_bar_kJ_per_mol": {"298 K": -187, "500 K": -186, "700 K": -186}, "D3(BJ)_dispersion's_part_of_PBE0's_value_kJ_per_mol": -1.0}, "barrier": {"path": "One step, in the reactant's spin, in which one molecule of the co-reactant binds to the centre, and passes a hydrogen to the leaving ligand's donor atom. No other mechanism was searched, and one may be faster. Any complex of the two reactants isn't calculated here. Where a Lewis acid meets a base such as NH3 or H2O, the barrier from their complex can be higher by 100 kJ/mol or more.", "search": "It's the lowest found in 16 tries with the learned potential OrbMol-v2, refined in PBE0-D3(BJ). It was followed downhill to both sides in PBE0-D3(BJ) too.", "check_against_measurements": "This kind of step is unchecked, as the check had no such case. A check on 9 measured activation energies (of β-hydride elimination from alkyls of B, Al and Ga, and of the decay of SiH4, Si2H6 and GeH4) missed its marks, as only 5 gave a saddle in PBE0. With ωB97M-V added for such saddles, 9 of the same cases give one, and ωB97M-V is off by a mean of 10 kJ/mol (6.3%), and most on Si2H6, whose saddle lies under its products. Its changes between like molecules are 83% off, and too few are clear for a verdict.", "notes": ["The saddle lies below the separate reactants, which first bind to each other."], "from_the_separate_reactants_to_the_saddle_without_tunnelling": {"enthalpy_at_298_K_kJ_per_mol": {"ωB97M-V": -102.1, "PBE0-D3(BJ)": -113.2, "r²SCAN-D4": -124.0, "ωB97M(2)": -107.0, "CCSD(T)": -109.9}, "agreement": "The 5 values agree on its sign. They span 22 kJ/mol, or 21% of ωB97M-V's.", "its_parts_kJ_per_mol": {"ωB97M-V electronic energy": -98.8, "spin–orbit shift": 0.0, "PBE0-D3(BJ) zero-point energy": 4.0, "heating to 298 K": -7.3}, "PBE0-D3(BJ)_entropy_at_298_K_J_per_mol_K": -132, "ωB97M-V_Gibbs_energy_at_1_bar_kJ_per_mol": {"298 K": -63, "500 K": -36, "700 K": -10}, "D3(BJ)_dispersion's_part_of_PBE0's_value_kJ_per_mol": -3.9}, "saddle_in_PBE0-D3(BJ)": {"imaginary_wavenumber_cm⁻¹": 772, "breaking": [{"bond": "O–H", "length_Å": 1.13, "order": 0.48}, {"bond": "Sc–H", "length_Å": 1.962, "order": 0.45}], "forming": [{"bond": "H–H", "length_Å": 1.183, "order": 0.33}, {"bond": "Sc–O", "length_Å": 2.063, "order": 0.51}], "moving_hydrogen's_intrinsic_charge_e": 0.29, "centre's_intrinsic_charge_e": 1.26, "atoms_Å": "Sc 0.000 0.000 0.000; H 1.895 -0.237 0.450; H -0.688 -1.164 -1.216; H -1.121 0.520 1.332; O 1.214 1.462 -0.802; H 1.859 0.727 -0.237; H 1.573 1.609 -1.679"}}, "rates": {"method": "Transition-state theory for this one path, with no tunnelling or recrossing, for a free precursor molecule in 100 Pa of the co-reactant. It's capped where the step or its reverse would outrun the collisions of hard spheres 5 Å across. Where the two bind by over about 90 kJ/mol, most of the precursor can be held as their complex, and reacts more slowly than this. It's the forward rate alone, in the high-pressure limit, so a small molecule at a reactor's pressure can be far slower, and a surface far faster. The rates aren't checked against measurements, and an error of 10 kJ/mol changes one 8-fold at 300 °C. The methods share their entropies, whose error can be tenfold too, and isn't in the spread.", "200 °C": "In every method it's at the cap that the reactants' meeting sets, 10^7.0 per s, so the energies don't limit it.", "300 °C": "In every method it's at the cap that the reactants' meeting sets, 10^7.0 per s, so the energies don't limit it.", "400 °C": "In every method it's at the cap that the reactants' meeting sets, 10^6.9 per s, so the energies don't limit it."}, "species": [{"species": "ScH3", "name": "scandium trihydride", "formula": "H3Sc", "spin": "singlet", "starts_relaxed": {"by the learned potential": 16, "by DFT, until clearly higher": 3}, "in_PBE0-D3(BJ)": {"bonds_to_the_centre": [{"ligand": "H", "count": 3, "distances_Å": {"Sc–H": 1.817}, "bond_order": 0.81, "relaxed_force_constant_N_per_m": 141, "ligand's_intrinsic_charge_e": -0.44}], "angles_degrees": {"H–Sc–H": [120]}, "centre's_charge_e": {"intrinsic": 1.31, "Bader": 1.91}, "dipole_moment_D": 0.04, "highest_filled_level_eV": -7.53, "orbital_gap_eV": 5.16, "zero_point_energy_kJ_per_mol": 36.2, "entropy_at_298_K_J_per_mol_K": 229, "strongest_harmonic_infrared_bands_[cm⁻¹,km/mol]": [[131, 837], [605, 213], [1545, 1630]], "atoms_Å": "Sc 0.000 0.000 0.000; H 1.784 -0.206 0.274; H -0.841 -0.983 -1.277; H -0.944 1.177 1.013"}}, {"species": "H2O", "name": "water", "formula": "H2O", "smiles": "O", "spin": "singlet"}, {"species": "ScH2(OH)", "name": "dihydrido(hydroxo)scandium", "formula": "H3OSc", "spin": "singlet", "starts_relaxed": {"by the learned potential": 24, "by DFT, until clearly higher": 3}, "in_PBE0-D3(BJ)": {"bonds_to_the_centre": [{"ligand": "H", "count": 2, "distances_Å": {"Sc–H": 1.836}, "bond_order": 0.74, "relaxed_force_constant_N_per_m": 133, "ligand's_intrinsic_charge_e": -0.47}, {"ligand": "OH", "count": 1, "distances_Å": {"Sc–O": 1.837}, "bond_order": 1.01, "relaxed_force_constant_N_per_m": 388, "ligand's_intrinsic_charge_e": -0.43}], "angles_degrees": {"H–Sc–H": [121], "H–Sc–O": [119]}, "centre's_charge_e": {"intrinsic": 1.36, "Bader": 2.0}, "dipole_moment_D": 2.19, "highest_filled_level_eV": -7.09, "orbital_gap_eV": 5.07, "zero_point_energy_kJ_per_mol": 56.2, "entropy_at_298_K_J_per_mol_K": 281, "strongest_harmonic_infrared_bands_[cm⁻¹,km/mol]": [[118, 647], [376, 297], [779, 357], [1520, 758], [1578, 262]], "atoms_Å": "Sc 0.000 0.000 0.000; H 0.519 -1.758 -0.115; H 1.074 1.358 -0.612; O -1.630 0.412 0.740; H -2.479 0.603 1.127"}}, {"species": "H2", "name": "hydrogen", "formula": "H2", "smiles": "[H][H]", "spin": "singlet"}], "run_times": ["search over shapes, conformers and spins, with the learned potential OrbMol-v2, 4 runs (2 to 5 atoms): 10 to 28 s each on 4 vCPUs (AMD EPYC).", "PBE0-D3(BJ) relaxations and vibrations, in the DFT code, 4 runs (2 to 5 atoms): 3 to 102 s each on 4 vCPUs (AMD EPYC).", "single points in four functionals, with PBE0's charges and bond orders, in the DFT code, 5 runs (2 to 7 atoms): 10 to 66 s each on 4 vCPUs (AMD EPYC).", "CCSD(T) in a triple-zeta basis, and MP2 in a quadruple-zeta one, in the DFT code, 4 runs (2 to 5 atoms): 3 to 12 s each on 4 vCPUs (AMD EPYC).", "search for the saddle point, with the learned potential OrbMol-v2 (7 atoms): 108 s on 4 vCPUs (AMD EPYC).", "PBE0-D3(BJ) saddle search and vibrations, in the DFT code (7 atoms): 111 s on 4 vCPUs (AMD EPYC).", "CCSD(T) in a triple-zeta basis, and MP2 in a quadruple-zeta one, in the DFT code (7 atoms): 11 s on 8 vCPUs (AMD EPYC)."]}